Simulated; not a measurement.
{"title": "First ligand exchange, on hydroxylated monoclinic HfO₂(-111), with 2.3 terminal OH and 2.3 bridging OH per nm²: ZnMe₂ binds at O–H and loses Me as CH₄", "sort": "first ligand exchange", "process": "Steps of this sort occur in a precursor's half-cycle of atomic layer deposition. These molecules and this surface are one of many combinations that were calculated for comparison, and need not be a working process.", "equation": "O–H* + ZnMe₂ → O–ZnMe* + CH₄", "notation": "A star marks what is bound to the surface. Me is methyl.", "surface": "hydroxylated monoclinic HfO₂(-111), with 2.3 terminal OH and 2.3 bridging OH per nm²", "molecules": ["ZnMe₂, dimethylzinc", "CH₄, methane"], "series": [{"series": "on several surfaces: ZnMe₂ binds at X–H and loses Me as CH₄", "what_changes": "the surface", "here": "hydroxylated monoclinic HfO₂(-111), with 2.3 terminal OH and 2.3 bridging OH per nm²"}, {"series": "on hydroxylated monoclinic HfO₂(-111), with 2.3 terminal OH and 2.3 bridging OH per nm²: ZnL₂ binds at O–H and loses L as HL", "what_changes": "the ligand L", "here": "Me"}], "method": {"slab": "The slab was cut from the bulk crystal, with 3 trilayers, of which the lowest is held. Water was split on it, at places that were sought with the learned potential PET-MAD and ranked in r²SCAN+rVV10. Its back has the same ending, which is held too. The cell has r²SCAN+rVV10's own lattice constants. A terminal OH can lean over to bridge two Hf at almost no change of energy, so an adsorbate can move it. On the like face of ZrO₂ every OH is bridging. For this record DFT relaxed all but the 45 held atoms of the slab's 126 (Hf₃₆H₁₂O₇₈), in a periodic cell of 11.87 by 12.09 Å at 114° (1.31 nm²) that is 27.5 Å high. Any DFT that went into making the slab beforehand, as for its lattice constants, was done in our DFT code, another plane-wave PAW code.", "dft": "Plane-wave PAW DFT in VASP 6.6.1, with a cutoff of 500 eV, the Γ point alone, Gaussian smearing of 0.01 eV and a dipole correction. Each gas is one molecule in a box, at the same cutoff. The PAW datasets are VASP's C_GW_new, H_GW, Hf_sv_GW, O_GW_new and Zn_GW, whose projectors are applied in real space on slabs. Structures were converged on r²SCAN+rVV10's own forces, to 0.03 eV/Å unless a doubt says otherwise, by our optimiser, in which a learned potential only chooses the next point. Each energy is then a single point from a fresh start, with its total moment held at a whole number. Where a closed shell on a slab had orbitals that polarise easily, or a narrow gap, a start with opposed moments was tried too, and a triplet if that won, if the gap was narrow or, in r²SCAN+rVV10, if one atom had filled and empty levels close together. A molecule with a small gap was tried at other total moments. Other methods began from r²SCAN+rVV10's moments, and on a slab kept an open shell's total. The lowest state is given, and that search can miss a lower one. The values in HSE06-D3(BJ), rev-vdW-DF2 and RPBE are such single points on r²SCAN+rVV10's structures, and not those methods' own minima or saddles. RPBE has no dispersion term, so can put a state that dispersion binds, as it does a large adsorbed molecule, far too high. Short launches in RPBE start each run, seed its spins, and print the charges of r²SCAN+rVV10's orbitals, which they then hold still. Their energies and forces, of which VASP can warn, aren't used.", "search": "Paths were searched with the potential PET-MAD (PET-MAD-S 1.6, learned from r²SCAN without spin), with D3(BJ) added. From 26 choices of reacting atoms it relaxed 224 poses with the bonds half made, tried to climb from 32 of them to saddles, and drove the bonds from 20 other starts, and found 47 paths, repeats included. The choices were of these sorts: at an OH bonded to one Hf, with that group's own hydrogen; at an OH bonded to two Hf, with that group's own hydrogen; at an OH bonded to two Hf, with the proton of a neighbour, an OH bonded to one Hf; at an OH bonded to one Hf, with the proton of a neighbour, an OH bonded to two Hf; at an O atom bonded to three Hf, with the proton of a neighbour, an OH bonded to two Hf; at an O atom bonded to three Hf, with the proton of a neighbour, an OH bonded to one Hf; at an OH bonded to one Hf, with that group's own hydrogen, from a start that also touches an O atom bonded to three Hf; at an OH bonded to two Hf, with that group's own hydrogen, from a start that also touches an OH bonded to one Hf; and 2 more. A second learned potential made 182 further searches for saddles and relaxed 200 poses of the adsorbed gas. The path that is given began as the second potential's proposal. 10 of the lowest paths were then tried in DFT. The record gives one that runs downhill from the gas if there is one, and otherwise the lowest, preferring those without side reactions. Each saddle has a negative curvature in DFT, and was followed down on both sides. A lower path, or another reaction altogether, may exist. Any barrier between the gas and the path's start wasn't searched for in DFT.", "zero_point_terms": "They are harmonic, from the vibrations of 13 atoms at and around the reacting bonds, with all the others held. Each is for r²SCAN+rVV10's own states, and needn't suit a method whose value is between others. DFT's are from central differences of 0.03 Å, which soften the turning of an X–H, so that a free H₂'s or HF's reads up to about 200i cm⁻¹. "}, "known_errors": ["This sort of step missed our check against measurements. Against 4 measured apparent activation energies, of silanes with silica's OH and of water with Al–CH₃, with zero-point terms added, r²SCAN+rVV10 was off by 0.27 eV on average (31% of their mean size), and too low in 2. On the same structures the error was 0.26 eV (30%) in HSE06-D3(BJ), 0.28 eV (33%) in rev-vdW-DF2, 0.48 eV (56%) in RPBE. Of 5 differences over 0.3 eV between those cases, r²SCAN+rVV10 had the right sign in 3, and was off by 0.45 eV (55%) on average. One reference was measured in supercritical CO₂, and one is our slope through two measured rates. No barrier of a metal precursor, or on a nitride, was checked. As a rough test of energies, one molecule's ligand exchanges in r²SCAN+rVV10 released this share of a whole cycle's measured heat, which includes the film's condensation: 72% for Al₂O₃. These checks, and any counts of repeated searches, are from calculations in our DFT code, another code. On our DFT code's structures for 81 cases, VASP's barriers and energies differed from that code's by a mean 0.016 eV in r²SCAN+rVV10 (1.4% of their mean size), by 0.009 eV or less in HSE06-D3(BJ) and RPBE (under 1%), and by 0.031 eV in rev-vdW-DF2 (3%). In the 38 quickest of 64 cases that were repeated whole, r²SCAN+rVV10's values differed by a median 0.013 eV (1%). But three of those searches ended with another path or site, and had values up to fourfold, or 1.5 eV, apart.", "In 97 random steps of this kind, searched with one potential, a second search with twice the tries found a path more than 0.1 eV lower, or one with no barrier, in 16, where barriers averaged 0.9 eV. Three slower ones hadn't ended, and neither search can find a mechanism that wasn't among its routes.", "In our DFT code, a finer k-mesh moved barriers and reaction energies by under 0.01 eV on average (under 1%), and by 0.17 eV at most.", "Energies are electronic ones, extrapolated to no smearing, with no zero-point, thermal or entropy terms and no spin–orbit coupling. They hold for this slab and coverage, and the slab's size wasn't varied for this case."], "reacting_bonds": {"site_and_mechanism": "at an OH bonded to two Hf, with that group's own hydrogen", "bonds_to_form": ["H118–C128", "Zn127–O115"], "bonds_to_break": ["O115–H118", "Zn127–C128"]}, "outcome": "One saddle was found on the path.", "values": [{"quantity": "barrier", "definition": "The energy of the saddle less that of the adsorbed complex. The path itself starts 0.39 eV above the latter, and no barrier between those two was calculated.", "eV": {"r²SCAN+rVV10": 0.94, "HSE06-D3(BJ)": 1.05, "rev-vdW-DF2": 0.85, "RPBE": 0.79}, "agreement": "The slab's 3 methods with dispersion span 0.20 eV, or 21% of r²SCAN+rVV10's value.", "zero_point_term_to_add_eV": {"r²SCAN+rVV10": -0.13}}, {"quantity": "saddle's energy from the gas", "definition": "The energy of the saddle less that of the reactants apart. It's negative where the saddle lies below the gas's level.", "eV": {"r²SCAN+rVV10": -0.45, "HSE06-D3(BJ)": -0.4, "rev-vdW-DF2": -0.05, "RPBE": 1.13}, "agreement": "The slab's 3 methods with dispersion agree on the sign, and span 0.40 eV, or 89% of r²SCAN+rVV10's value. RPBE, without dispersion, has the opposite sign to r²SCAN+rVV10.", "zero_point_term_to_add_eV": {"r²SCAN+rVV10": -0.07}}, {"quantity": "reverse barrier", "definition": "The energy of the saddle less that of the path's end.", "eV": {"r²SCAN+rVV10": 1.31, "HSE06-D3(BJ)": 1.29, "rev-vdW-DF2": 1.32, "RPBE": 1.51}, "agreement": "The slab's 3 methods with dispersion span 0.03 eV, or 2% of r²SCAN+rVV10's value.", "zero_point_term_to_add_eV": {"r²SCAN+rVV10": -0.1}}, {"quantity": "largest rise", "definition": "Each method's own largest rise from one state to a later one, between the reactants and the products, among the states that it calculated. In r²SCAN+rVV10 it's from the adsorbed complex to the saddle.", "eV": {"r²SCAN+rVV10": 0.94, "HSE06-D3(BJ)": 1.05, "rev-vdW-DF2": 0.85, "RPBE": 1.13}, "agreement": "The slab's 3 methods with dispersion span 0.20 eV, or 21% of r²SCAN+rVV10's value.", "zero_point_term_to_add_eV": {"r²SCAN+rVV10": -0.13}}, {"quantity": "adsorption energy", "definition": "The energy of the adsorbed complex less that of the reactants apart. It's negative where the gas binds. The value includes a change of the surface's own, in which Hf107–O121 parted. Only places near the reacting sites were searched.", "eV": {"r²SCAN+rVV10": -1.38, "HSE06-D3(BJ)": -1.45, "rev-vdW-DF2": -0.9, "RPBE": 0.34}, "agreement": "The slab's 3 methods with dispersion agree on the sign, and span 0.55 eV, or 40% of r²SCAN+rVV10's value. RPBE, without dispersion, has the opposite sign to r²SCAN+rVV10.", "zero_point_term_to_add_eV": {"r²SCAN+rVV10": 0.06}}, {"quantity": "reaction energy", "definition": "The energy of the products apart less that of the reactants apart. It's negative where the step releases energy. The surface after was relaxed from this path's end, and may not be in its lowest form.", "eV": {"r²SCAN+rVV10": -1.57, "HSE06-D3(BJ)": -1.49, "rev-vdW-DF2": -1.23, "RPBE": -0.48}, "agreement": "The slab's 3 methods with dispersion agree on the sign, and span 0.34 eV, or 22% of r²SCAN+rVV10's value. RPBE, without dispersion, has the same sign as r²SCAN+rVV10.", "zero_point_term_to_add_eV": {"r²SCAN+rVV10": 0.01}}, {"quantity": "reaction energy before anything leaves", "definition": "The energy of the path's end less that of the reactants apart.", "eV": {"r²SCAN+rVV10": -1.76, "HSE06-D3(BJ)": -1.69, "rev-vdW-DF2": -1.37, "RPBE": -0.37}, "agreement": "The slab's 3 methods with dispersion agree on the sign, and span 0.39 eV, or 22% of r²SCAN+rVV10's value. RPBE, without dispersion, has the same sign as r²SCAN+rVV10.", "zero_point_term_to_add_eV": {"r²SCAN+rVV10": 0.03}}, {"quantity": "desorption energy of what leaves", "definition": "The energy of the products apart less that of the path's end. It includes the surface's relaxation afterwards, and no barrier to it was searched for.", "eV": {"r²SCAN+rVV10": 0.19, "HSE06-D3(BJ)": 0.2, "rev-vdW-DF2": 0.13, "RPBE": -0.11}, "agreement": "The slab's 3 methods with dispersion agree on the sign, and span 0.07 eV, or 37% of r²SCAN+rVV10's value. RPBE, without dispersion, has the opposite sign to r²SCAN+rVV10.", "zero_point_term_to_add_eV": {"r²SCAN+rVV10": -0.02}}], "rate_constants": {"about": "log₁₀ of rates in s⁻¹ over one saddle at one site, by harmonic transition-state theory. Each takes its method's energies, and r²SCAN+rVV10's quantum vibrations of the atoms that the zero-point terms cover, with those under 50 cm⁻¹ raised to that. The spread is that of the methods with dispersion. It isn't the whole error, since tunnelling, other paths, anharmonic motion and the other atoms' entropy are left out. None is given where a barrier is too low for the theory, or from a molecule that the method binds by under 3kT. They haven't been checked against measurements, and aren't rates of growth or etching.", "tables": [{"of": "From the gas over the saddle. It's for a free site and an ideal gas at 1 Torr, and holds while adsorbed molecules mostly desorb again. None is given where they would mostly fill the site.", "rates": [{"celsius": 100, "log10_per_second": {"r²SCAN+rVV10": null, "HSE06-D3(BJ)": null, "rev-vdW-DF2": 2.1, "RPBE": -13.9}}, {"celsius": 200, "log10_per_second": {"r²SCAN+rVV10": null, "HSE06-D3(BJ)": null, "rev-vdW-DF2": 1.8, "RPBE": -10.8}}, {"celsius": 300, "log10_per_second": {"r²SCAN+rVV10": null, "HSE06-D3(BJ)": null, "rev-vdW-DF2": 1.7, "RPBE": -8.7}}, {"celsius": 400, "log10_per_second": {"r²SCAN+rVV10": 4.6, "HSE06-D3(BJ)": 4.3, "rev-vdW-DF2": 1.6, "RPBE": -7.3}, "spread_in_decades": 3.0}]}, {"of": "From the adsorbed complex over the saddle. The molecule can desorb instead, so this doesn't rank gases by how readily they react.", "rates": [{"celsius": 100, "log10_per_second": {"r²SCAN+rVV10": 2.4, "HSE06-D3(BJ)": 0.9, "rev-vdW-DF2": 3.5, "RPBE": null}, "spread_in_decades": 2.6}, {"celsius": 200, "log10_per_second": {"r²SCAN+rVV10": 4.8, "HSE06-D3(BJ)": 3.6, "rev-vdW-DF2": 5.7, "RPBE": null}, "spread_in_decades": 2.1}, {"celsius": 300, "log10_per_second": {"r²SCAN+rVV10": 6.3, "HSE06-D3(BJ)": 5.4, "rev-vdW-DF2": 7.1, "RPBE": null}, "spread_in_decades": 1.7}, {"celsius": 400, "log10_per_second": {"r²SCAN+rVV10": 7.4, "HSE06-D3(BJ)": 6.6, "rev-vdW-DF2": 8.1, "RPBE": null}, "spread_in_decades": 1.5}]}, {"of": "Backwards from the path's end over the saddle. The molecule can desorb instead, so this doesn't rank gases by how readily they react.", "rates": [{"celsius": 100, "log10_per_second": {"r²SCAN+rVV10": -5.6, "HSE06-D3(BJ)": -5.3, "rev-vdW-DF2": -5.7, "RPBE": null}, "spread_in_decades": 0.4}, {"celsius": 200, "log10_per_second": {"r²SCAN+rVV10": -2.2, "HSE06-D3(BJ)": -2.0, "rev-vdW-DF2": null, "RPBE": null}}, {"celsius": 300, "log10_per_second": {"r²SCAN+rVV10": 0.0, "HSE06-D3(BJ)": 0.2, "rev-vdW-DF2": null, "RPBE": null}}, {"celsius": 400, "log10_per_second": {"r²SCAN+rVV10": null, "HSE06-D3(BJ)": 1.7, "rev-vdW-DF2": null, "RPBE": null}}]}]}, "notes": ["The search met a form of the surface 0.02 eV below the one that it began from, and energies count from the lower. A state that doesn't share that form may be too high by about as much.", "A separate search over sites and conformers found no product of this equation alone that lies more than 0.05 eV below this path's.", "HSE06-D3(BJ)'s exact exchange is on VASP's coarser grid (PRECFOCK = Fast). "], "states": {"about": "All of these are r²SCAN+rVV10's, unless a key names another method. An atom's number is its place in the cell, and a bonded neighbour is any atom within about 1.3 times the sum of the covalent radii, which at a saddle can be a mere contact. Energies count from the surface before the step, with any arriving gas far away. An imaginary wavenumber is from DFT's curvature along a direction that the optimiser's model gave, so its size is roughly a lower limit. Stiff vibrations are the harmonic ones above 1300 cm⁻¹, of the atoms around the reacting bonds alone. A slab's gap and edges are those of the whole thin slab at its k-points, surface states and underside included, so they aren't the material's own. Where a molecule has no bound empty level, its LUMO is a state of its box. The dipole is the whole cell's, and is positive where its positive end is on top. Bader's charges are from VASP's smooth valence density, in basins that critic2 found, and in tests lay up to 0.23 e from those of our DFT code (about 6% of Si's, and 10% of H's). ", "in_order": [{"state": "the surface before the step", "is": "a minimum", "lengths_Å": {"O115–H118": 0.97}, "stiff_vibrations_per_cm": [3765], "bonded_neighbours_Å": {"O115": "H118 0.97, Hf108 2.15, Hf92 2.20", "H118": "O115 0.97"}, "bader_charges_e": {"O115": -1.3, "H118": 0.63}, "gap_eV": {"r²SCAN+rVV10": 4.8, "HSE06-D3(BJ)": 5.86}, "band_edges_from_the_vacuum_eV": {"r²SCAN+rVV10": {"highest_filled": -6.83, "lowest_empty": -2.02}, "HSE06-D3(BJ)": {"highest_filled": -7.54, "lowest_empty": -1.68}}, "dipole_e_Å": 0.13}, {"state": "the arriving gas", "is": "a molecule of ZnC₂H₆", "lengths_Å": {"Zn127–C128": 1.92}, "bonded_neighbours_Å": {"Zn127": "C132 1.92, C128 1.92", "C128": "H129 1.09, H130 1.09, H131 1.09, Zn127 1.92"}, "bader_charges_e": {"Zn127": 0.77, "C128": -0.28}, "homo_lumo_gap_eV": {"r²SCAN+rVV10": 5.9, "HSE06-D3(BJ)": 6.16}}, {"state": "the adsorbed complex", "is": "a minimum off the path, the lowest that was found with the gas whole, which may lie at another site", "energy_eV": -1.38, "lengths_Å": {"Zn127–C128": 2.06, "Zn127–O109": 2.06, "C128–Hf107": 2.57}, "bonded_neighbours_Å": {"Hf107": "O96 2.03, O83 2.08, O116 2.16, O85 2.17, O109 2.19, O114 2.21, C128 2.57", "O109": "Zn127 2.06, Hf100 2.13, Hf97 2.18, Hf107 2.19", "Zn127": "C132 1.98, C128 2.06, O109 2.06, O121 2.15", "C128": "H129 1.09, H131 1.10, H130 1.10, Zn127 2.06, Hf107 2.57"}, "bader_charges_e": {"Hf107": 2.64, "O109": -1.34, "Zn127": 0.99, "C128": -0.52, "sum over the atoms from the gas": 0.05}, "gap_eV": {"r²SCAN+rVV10": 4.16, "HSE06-D3(BJ)": 5.12}, "dipole_e_Å": 0.18, "other_bonds_since_the_reactants": "Hf107–C128, O109–Zn127 and O121–Zn127 formed, and Hf107–O121 parted"}, {"state": "the path's start", "is": "a minimum", "energy_eV": -1.0, "lengths_Å": {"H118–C128": 2.26, "Zn127–O115": 3.21, "O115–H118": 0.97, "Zn127–C128": 1.97}, "other_bonds_since_the_reactants": "Hf102–C132 and O122–Zn127 formed"}, {"state": "the saddle", "is": "a saddle", "energy_eV": -0.45, "lengths_Å": {"H118–C128": 1.39, "Zn127–O115": 2.85, "O115–H118": 1.27, "Zn127–C128": 2.13}, "angles_deg": {"O115–H118–C128": 164, "Zn127–C128–H118": 66, "H118–O115–Zn127": 38, "C128–Zn127–O115": 62}, "imaginary_wavenumber_per_cm": 1165, "bonded_neighbours_Å": {"O115": "Hf108 2.06, Hf92 2.08", "H118": "C128 1.39", "Zn127": "C132 1.98, C128 2.13, O122 2.02, O104 2.18", "C128": "H129 1.09, H131 1.09, H130 1.10, H118 1.39, Zn127 2.13"}, "bader_charges_e": {"O115": -1.27, "H118": 0.43, "Zn127": 1.05, "C128": -0.41}, "gap_eV": {"r²SCAN+rVV10": 4.33, "HSE06-D3(BJ)": 5.26}, "dipole_e_Å": 0.26, "other_bonds_since_the_reactants": "O104–Zn127 and O122–Zn127 formed"}, {"state": "the path's end", "is": "a minimum", "energy_eV": -1.76, "lengths_Å": {"H118–C128": 1.09, "Zn127–O115": 1.95, "O115–H118": 2.61, "Zn127–C128": 3.16}, "bonded_neighbours_Å": {"O115": "Zn127 1.95, Hf92 2.07, Hf108 2.09", "H118": "C128 1.09", "Zn127": "O115 1.95, O122 2.07, C132 1.96, Hf102 3.01", "C128": "H131 1.09, H129 1.09, H118 1.09, H130 1.09"}, "bader_charges_e": {"O115": -1.28, "H118": 0.03, "Zn127": 1.07, "C128": 0.1}, "gap_eV": {"r²SCAN+rVV10": 4.52, "HSE06-D3(BJ)": 5.46}, "dipole_e_Å": 0.33, "other_bonds_since_the_reactants": "Hf102–Zn127 and O122–Zn127 formed"}, {"state": "the surface after the step", "is": "a minimum", "lengths_Å": {"Zn127–O115": 1.94}, "stiff_vibrations_per_cm": [1436, 1455, 2985, 3052, 3084], "bonded_neighbours_Å": {"O115": "Zn127 1.94, Hf92 2.07, Hf108 2.09", "Zn127": "O115 1.94, O122 2.08, O104 2.30, C132 1.95"}, "bader_charges_e": {"O115": -1.27, "Zn127": 1.06}, "gap_eV": {"r²SCAN+rVV10": 4.52, "HSE06-D3(BJ)": 5.46}, "band_edges_from_the_vacuum_eV": {"r²SCAN+rVV10": {"highest_filled": -6.28, "lowest_empty": -1.76}, "HSE06-D3(BJ)": {"highest_filled": -6.9, "lowest_empty": -1.44}}, "dipole_e_Å": 0.3, "other_bonds_since_the_reactants": "O104–Zn127 and O122–Zn127 formed"}, {"state": "the leaving gas", "is": "a molecule of CH₄", "lengths_Å": {"H118–C128": 1.09}, "bonded_neighbours_Å": {"H118": "C128 1.09", "C128": "H130 1.09, H129 1.09, H118 1.09, H131 1.09"}, "bader_charges_e": {"H118": 0.01, "C128": -0.03}, "homo_lumo_gap_eV": {"r²SCAN+rVV10": 9.68, "HSE06-D3(BJ)": 10.16}}]}, "structures": {"about": "Positions in Å of the reacting groups and the atoms that hold them, with the vacuum along +z. The slab is periodic in its plane, so two bonded atoms may be printed a cell apart. The minima and saddles are r²SCAN+rVV10's.", "the path's start": "Hf92 7.76 5.38 14.48; Hf102 4.47 3.22 14.92; O104 6.52 3.78 15.05; Hf108 5.01 7.18 15.05; O115 6.69 6.34 16.10; H118 6.71 5.79 16.90; O122 7.34 1.59 16.81; Zn127 6.40 3.40 17.35; C128 7.79 4.41 18.33; H129 8.70 4.62 17.77; H130 8.06 3.77 19.18; H131 7.47 5.36 18.77; C132 4.44 3.19 17.68; H133 4.35 3.97 18.45; H134 3.51 3.27 17.11; H135 4.34 2.22 18.19", "the saddle": "Hf92 7.74 5.43 14.51; Hf102 4.46 3.22 14.88; O104 6.50 3.80 15.01; Hf108 5.07 7.15 15.09; O115 6.66 6.27 16.07; H118 6.92 5.57 17.10; O122 7.50 2.06 16.87; Zn127 6.32 3.67 17.18; C128 7.46 5.08 18.28; H129 8.50 5.34 18.06; H130 7.50 4.19 18.92; H131 7.02 5.86 18.90; C132 4.47 3.27 17.78; H133 4.32 4.05 18.54; H134 3.55 3.25 17.19; H135 4.50 2.30 18.29", "the path's end": "Hf92 7.78 5.44 14.48; Hf102 4.46 3.22 14.81; O104 6.43 3.84 14.65; Hf108 5.10 7.16 15.09; O115 6.64 6.13 16.07; H118 8.27 5.81 18.08; O122 7.84 3.08 16.59; Zn127 6.29 4.41 16.90; C128 8.43 5.32 19.04; H129 9.27 4.64 18.95; H130 7.54 4.76 19.34; H131 8.65 6.07 19.79; C132 4.86 3.60 17.96; H133 4.36 4.38 18.54; H134 4.07 3.03 17.45; H135 5.31 2.89 18.67"}, "run_times": ["search for the step's paths with the learned potential PET-MAD and D3(BJ) (135 atoms): 4,355 s on 16 vCPUs (Intel Xeon).", "first guesses at the step's saddles with the learned potential PET-MAD and D3(BJ) (135 atoms): 551 s on 16 vCPUs (AMD EPYC).", "searches for saddles and their ends with a learned potential, and not DFT, 3 runs (135 atoms): 37 to 218 s each on one shared H100.", "turning groups about their bonds, with no energies: 5 s on 4 vCPUs (AMD EPYC).", "relaxations with a learned potential, and not DFT, 2 runs (130 to 135 atoms): 42 to 47 s each on one shared H100.", "checks of the proposed structures with the learned potential PET-MAD and D3(BJ), 2 runs (135 atoms): 54 to 582 s each on 8 vCPUs (AMD EPYC).", "r²SCAN+rVV10 relaxation in VASP, with the learned potential PET-MAD choosing the steps, 12 runs (126 to 135 atoms): 763 to 2,894 s each on 32 vCPUs (AMD EPYC, Intel Xeon).", "r²SCAN+rVV10 single point in VASP, after a rough start in RPBE, 15 runs (126 to 135 atoms): 471 to 1,272 s each on 32 vCPUs (AMD EPYC, Intel Xeon).", "r²SCAN+rVV10 relaxation of a molecule in VASP, with the learned potential PET-MAD choosing the steps, 3 runs (5 to 9 atoms): 98 to 521 s each on 8 vCPUs (AMD EPYC).", "r²SCAN+rVV10 single point of a molecule in VASP, after a rough start in RPBE, 3 runs (5 to 9 atoms): 89 to 213 s each on 8 vCPUs (AMD EPYC).", "r²SCAN+rVV10 search for saddles and their ends in VASP, with the learned potential PET-MAD choosing the steps (135 atoms): 20,928 s on 32 vCPUs (AMD EPYC).", "search for the lowest product with the learned potential PET-MAD and D3(BJ) (135 atoms): 522 s on 16 vCPUs (AMD EPYC).", "rev-vdW-DF2 single point of a molecule in VASP, after a rough start in RPBE, 2 runs (5 to 9 atoms): 54 to 105 s each on 8 vCPUs (AMD EPYC).", "RPBE single point of a molecule in VASP, after a rough start in RPBE, 2 runs (5 to 9 atoms): 30 to 51 s each on 8 vCPUs (AMD EPYC, Intel Xeon).", "HSE06-D3(BJ) single point of a molecule in VASP, after a rough start in RPBE, 2 runs (5 to 9 atoms): 30 to 77 s each on 8 vCPUs (AMD EPYC).", "rev-vdW-DF2 single point in VASP, after a rough start in RPBE, 5 runs (126 to 135 atoms): 458 to 944 s each on 16 vCPUs (AMD EPYC).", "RPBE single point in VASP, after a rough start in RPBE, 5 runs (126 to 135 atoms): 393 to 998 s each on 16 vCPUs (AMD EPYC, Intel Xeon).", "HSE06-D3(BJ) single point in VASP, after a rough start in RPBE, 5 runs (126 to 135 atoms): 1,179 to 2,564 s each on 32 vCPUs (AMD EPYC, Intel Xeon).", "r²SCAN+rVV10 force constants by finite differences in VASP, 5 runs (126 to 135 atoms): 4,610 to 14,272 s each on 32 vCPUs (AMD EPYC, Intel Xeon).", "r²SCAN+rVV10 force constants by finite differences in VASP, 2 runs (5 to 9 atoms): 845 to 3,468 s each on 8 vCPUs (AMD EPYC)."]}